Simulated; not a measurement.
{"formula": "Na3NdSc2Te6", "space_group": "C2/m", "property": "self-trapping of a carrier as a small polaron", "of": {"carrier": "electron"}, "method": {"name": "r²SCAN+rVV10 supercell at one k-point, searched from several distortions in PBEsol, with the carrier's self-interaction avoided by taking its energy from an orbital of the distorted, neutral cell and its forces from a run with a twentieth of it", "program": "VASP 6.6.1, with our DFT code for the permittivities", "known_error": "In 34 cases in oxides and halides, of which only three were free holes, it agreed with measurement on whether a carrier traps itself."}, "notes": ["A starting distortion around a single atom was calculated for Sc and Nd, and for no other element. The 4f shell of Nd is frozen, so the electron can't go into it here. If it does in the real crystal, it is trapped more deeply.", "Only a few of the crystal's bonds and sites were distorted, so a trap elsewhere isn't ruled out.", "The values leave out spin–orbit coupling.", "The remaining notes are on the crystal's structure and ground state.", "Nd is calculated as trivalent, with its 4f electrons held in the core, so their moment and levels are left out. Its PAW file is pslibrary's, regenerated with an added f projector that was set by agreement with VASP.", "Without spin–orbit coupling, a narrow gap in r²SCAN+rVV10 of a compound of Sb, Te, Hg or Tl can be too wide as well as too narrow.", "With spin–orbit coupling a gap in r²SCAN+rVV10 is usually too narrow, so it needn't be nearer the real one than the gap without.", "The ground state's values with spin–orbit coupling are our DFT code's without it, plus the changes that VASP finds in r²SCAN, since our DFT code can't add it with our PAW files that hold 4f electrons in the core."], "caution": "The crystal's structure or ground state is in some doubt; see the notes after the results.", "structure": {"cell": {"a": 7.481, "b": 12.965, "c": 7.824, "beta": 108.7}, "sites": [["Na", "2a", 0, 0, 0], ["Na", "4g", 0, 0.3402, 0], ["Nd", "2d", 0, 0.5, 0.5], ["Sc", "4h", 0, 0.1679, 0.5], ["Te", "4i", 0.2237, 0, 0.7283], ["Te", "8j", 0.2468, 0.1761, 0.2702]], "relaxed_in": "r²SCAN+rVV10", "starting_structure": "a calculated one from the Alexandria database"}, "values": {"trapping_energy_eV": 0.0}, "ground_state": {"method": "r²SCAN+rVV10", "program": "our DFT code", "energy_above_hull_meV_per_atom": 12, "magnetic_order_without_4f_moments": "none"}, "notes_on_the_results": {"notes": ["The supercell has 48 atoms, and its images lie 11.7 Å apart. In that cell, at one mean-value k-point, away from Γ, VASP relaxed three starting distortions with PBEsol, in which none bound the electron, and then the likeliest of them with r²SCAN+rVV10. In r²SCAN+rVV10, at that k-point, the undistorted cell's lowest empty orbital is 69% on Sc, 20% on Nd and 10% on Te, counting only what lies within spheres about the atoms, which would miss much of it if it is s-like.", "No self-trapped electron was found. From the likeliest starting structure it spread too far to count as localised in both functionals, even when the forces that it exerts on the atoms were artificially increased. So the trapping energy is given as 0. A large polaron, wider than the cell, isn't ruled out.", "The remaining notes are on the crystal's structure and ground state.", "The ground state's band edges weren't searched for again with spin–orbit coupling, so its gap with that may be too wide."]}, "run_times": {"this_property": ["Our DFT code, r²SCAN single point, 2 runs (12 atoms): 13 s (3×3×3 k-mesh) and 31 s (108 k-points) on 4 vCPUs (Intel Xeon).", "Our DFT code, r²SCAN single point with band energies (12 atoms, 3×3×3 k-mesh, bands at 69 k-points): 12 s on 16 vCPUs (Intel Xeon).", "Our DFT code, r²SCAN single point with band energies, 2 runs (12 atoms, 3×3×3 k-mesh): 18 s (bands at 15 k-points) and 25 s (bands at 32 k-points) on 4 vCPUs (Intel Xeon).", "Our DFT code, r²SCAN DFPT Γ-point phonons, permittivity and Born charges with their ground state (12 atoms, 45 k-points, 96-point k-mesh for the field's response in a reduced basis): 13 min on 16 vCPUs (AMD EPYC).", "Our DFT code, r²SCAN DFPT permittivity and Born charges with their ground state (12 atoms, 180 k-points, 640-point k-mesh for the field's response in a reduced basis): 23 min on 16 vCPUs (Intel Xeon).", "pydefect, finite-size charge corrections: 3 s on 4 vCPUs (AMD EPYC)."]}}